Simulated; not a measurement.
{"formula": "Cs2VCl4F2", "space_group": "C2/m", "property": "relaxed structure and formation energy", "method": {"name": "r²SCAN+U+rVV10 (U = 1 eV on V)", "program": "dft", "known_error": "On oxides and halides with a U in our tests, it missed measured formation enthalpies by 0.03 eV per atom and volumes by 2% on average. Its competing phases and elements may have used any of our builds. Put on one zero, their energies agreed within 0.13 meV per atom in nine of ten, but about one magnetic run in fifty ended in another state."}, "notes": ["A learned potential took the relaxation's first steps, and DFT finished it. No distortion of lower symmetry was looked for, except any that an order of spins or orbitals brings, so the crystal may be unstable against one.", "The hull is built from a list of measured and predicted phases of these elements, in the same method. Most of those were relaxed by a learned potential and then loosely by DFT, which in a few left the potential's cell as it was.", "The energies of the metals with a U, and of O₂, F₂ and Cl₂, each have a shift that is fitted to measured formation enthalpies.", "In our tests on fluorides of Cr and Co, the method favoured the metal's higher valence by about 0.2 eV per metal atom, which bears on the energy above the hull.", "The formation energy is relative to bcc Cs, V's fitted energy, Cl₂'s fitted energy and F₂'s fitted energy.", "Our list of phases has no other structure of this formula, so none was compared.", "Its gap is called direct or indirect in the zone of the magnetic cell, which is twice as large as the crystal's primitive cell and folds its bands.", "In our tests on five chlorides and bromides, the gap in r²SCAN with a U was up to 1.5 eV too narrow. We have tested no fluoride, whose gap may be several eV too narrow.", "r²SCAN+U+rVV10 can choose the wrong magnetic order, or give one to a crystal that really has none.", "A U can give moments to a compound with one d electron that really has none, as it does the metal SrVO₃, and VO₂, whose ions really pair."], "caution": "Some of these results are doubtful; see the notes after them.", "values": {"formation_energy_eV_per_atom": -2.286, "energy_above_hull_meV_per_atom": 2, "band_gap_eV": 1.66, "gap_is_direct": true, "least_direct_gap_eV": 1.66, "density_g_per_cm3": 3.57, "volume_Å3_per_atom": 25.67, "magnetic_order": "antiferromagnetic", "kind_of_order_is_decided_in_this_method": false, "net_moment_μB_per_formula_unit": 0.0, "dimensions_of_bonding": 3, "is_polar": false, "nearest_neighbours_Å": {"V–F": 1.78, "V–Cl": 2.35, "Cs–F": 3.14}, "neighbours": {"Cs": "3 F (1 at 3.14 and 2 at 3.61 Å) and 8 Cl at 3.47 to 3.54 Å", "V": "2 F at 1.78 Å (180° apart) and 4 Cl at 2.35 Å [VF₂Cl₄ octahedron]", "Cl": "1 V at 2.35 Å and 4 Cs at 3.47 to 3.54 Å", "F": "1 V at 1.78 Å and 3 Cs (1 at 3.14 and 2 at 3.61 Å)"}, "lowest_mixture_of_other_formulas": [{"formula": "Cs2VCl6", "space_group": "I4/mmm", "share_of_atoms": 0.667, "formation_energy_eV_per_atom": -1.831, "structure_is_from": "the Materials Project"}, {"formula": "Cs2VF6", "space_group": "Cmcm", "share_of_atoms": 0.333, "formation_energy_eV_per_atom": -3.2, "structure_is_from": "the Materials Project"}], "energy_above_that_mixture_meV_per_atom": 2}, "structure": {"cell": {"a": 11.602, "b": 7.106, "c": 5.697, "beta": 100.36}, "sites": [["Cs", "4i", 0.3332, 0, 0.669], ["V", "2a", 0, 0, 0], ["Cl", "8j", 0.0924, 0.2352, 0.8095], ["F", "4i", 0.1213, 0, 0.2413]], "relaxed_in": "r²SCAN+U+rVV10 (U = 1 eV on V)", "before_relaxation": {"source": "a calculated one from the Alexandria database", "space_group": "C2/m", "cell": {"a": 11.941, "b": 7.354, "c": 5.935, "beta": 99.41}, "sites": [["Cs", "4i", 0.3334, 0, 0.6823], ["V", "2a", 0, 0, 0], ["Cl", "8j", 0.0902, 0.2311, 0.8121], ["F", "4i", 0.1205, 0, 0.2324]]}}, "notes_on_the_results": {"notes": ["The lowest orders that were compared lie within 1 meV per magnetic atom of each other, so in this method the crystal would order only below about 10 K, if at all, unless other pairs of spins couple more strongly.", "The magnetic order is undecided, since the lowest states are too close to rank with confidence.", "The gap depends on the order: in r²SCAN+U+rVV10 and on the same k-points, another state, with a net moment of 1.0 μB per formula unit, has a gap that is 0.06 eV narrower.", "Occupations of the d shells' natural orbitals, out of 1 for each spin, with U = 1 eV on V: V, majority 0.99, 0.35, 0.34, 0.21, 0.20 and minority 0.34, 0.30, 0.17 × 2, 0.11.", "The electrons with a U may settle in several states, and this is the lowest that a search found in this cell."]}, "run_times": {"relaxation_and_ground_state": ["The learned potential PET-OMat, first guess at the structure, which DFT may not use (9 atoms): 13 s on 4 vCPUs (AMD EPYC).", "r²SCAN+U+rVV10 single point, 7 runs (9 atoms): from 11 s (48 k-points, light settings) to 31 s (48 k-points, spin-polarised) on 4 vCPUs (Intel Xeon), summing to 2.4 min.", "r²SCAN+U+rVV10 single point, 10 runs (spin-polarised): from 6 s (18 atoms, 25 k-points, light settings) to 40 s (18 atoms, 126 k-points) on 16 vCPUs (Intel Xeon), summing to 2.3 min.", "r²SCAN+U+rVV10 search for the lowest filling of the orbitals, 2 runs (spin-polarised, light settings): 50 s (18 atoms, 9 k-points) and 56 s (9 atoms, 12 k-points) on 4 vCPUs (Intel Xeon).", "r²SCAN+U+rVV10 relaxation (9 atoms, 48 k-points, spin-polarised, 6 steps): 25 s on 16 vCPUs (Intel Xeon).", "r²SCAN+U+rVV10 single point with band energies, 2 runs (18 atoms, 126 k-points, spin-polarised): 40 s (bands at 45 k-points) and 44 s (bands at 111 k-points) on 16 vCPUs (Intel Xeon).", "Together these used 84 vCPU-minutes."]}}